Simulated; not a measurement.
{"material": "a (100) superlattice of rutile TiO₂ and HfO₂, with 2 and 2 planes of cations in turn, stress-free", "wanted": "its permittivity, soft modes and gap, as a capacitor's dielectric", "series": ["a (100) superlattice of rutile TiO₂ and another oxide, with 2 and 2 planes of cations in turn, stress-free: that oxide changes", "a (hkl) superlattice of rutile TiO₂ and HfO₂, with 2 and 2 planes of cations in turn, stress-free: the layers' plane changes", "a (100) superlattice of rutile TiO₂ and HfO₂, stress-free: the number of planes of each changes"], "method": "Plane-wave PAW DFT in VASP 6.6.1 (a patched build, r10), at 0 K and without spin, in a neutral periodic cell, Ti₄Hf₄O₁₆. It has a cutoff of 600 eV, mostly the GW potentials, a correction for Pulay stress, and 12 k-points, moved a quarter of a step off Γ. The learned potential PET-MAD searched for distortions from 34 shaken starts, and PBEsol relaxed its lowest 2 minima and went on from the lowest. Each functional relaxed the atoms and the lattice itself, and went on downhill wherever a vibration at Γ was unstable, alone or with a strain, whose stiffness was taken from the learned potential. So only distortions with this cell's period were tried. Force constants are by central differences: along all 69 directions in PBEsol, and along the soft and polar ones (12 in r²SCAN+rVV10 and 12 in the LDA) in the others, with PBEsol's between the rest. Optical permittivities and Born charges are by perturbation theory, which VASP doesn't have for meta-GGAs. So each permittivity that is labelled r²SCAN+rVV10 has that functional's structure and forces, but PBEsol's optical part and Born charges on that structure. For fields of 1 MV/cm, the atoms are relaxed at fixed strain under the field's forces on their zero-field Born charges, with the symmetry that the field leaves. Gaps are on a finer mesh through Γ. A hybrid's is for the r²SCAN+rVV10 structure, as PBEsol's gap there plus the hybrid's change from it on a coarse mesh. The dielectric-dependent hybrid is PBE0 with its share of exact exchange set to 1 over PBEsol's mean optical permittivity there.", "definitions": "Permittivities are relative and at fixed strain, for one domain with classical ions at 0 K, and have no part from moving walls, hopping defects or carriers. a, b and c are the conventional axes of the ideal rutile structure, as this cell deforms them. Where it shears them, values along a, b and c are along the three perpendicular directions that lie nearest to them. A mean is a third of the trace. A numerical range is for every force constant being 0.1 eV/Å² stiffer or softer, and a permittivity is given as over a value where a direction that carries a dipole is too flat to resolve. The permittivity between two fields is the change in electric displacement over the change in field, each applied to the relaxed cell. An axis's soft mode is the lowest transverse vibration that gives at least a tenth of the ions' permittivity along it, or else the one that gives most. Where several give about a tenth, a slight change in the forces can change which that is. A negative frequency is an imaginary one. A polar distortion is one that allows a polarisation which the ions on their ideal sites wouldn't, and may be only a dopant's off-centring. Shifts are from the nearest ideal sites, less the anions' mean shift. Their polarisation has no part from the electrons, and includes that of the atoms that move around a dopant or vacancy, which isn't ferroelectricity. Space groups hold within 0.012 Å, and coordinations are Hoppe's effective ones. A cell's framework is the bonds of the cations on Ti's sites, up to 1.3 times each one's mean length. The cell counts as its phase while it keeps most of the ideal framework's bonds, gains few others, and keeps roughly its shape, so it may be tilted, distorted, or rebuilt around a dopant.", "known_errors": ["Against measurements, where the first method is judged by marks that were set beforehand. In these checks alone, a cell with any polar distortion counts as having a 1/ε of 0, since none of the measured crystals is ferroelectric.", "1/ε of rutile, anatase, SnO₂ and GeO₂ at room temperature, in r²SCAN+rVV10, PBEsol and the LDA: 7 values are off by a mean 27%, 31% and 21%, or with signs −23%, −31% and −19% (mark 20%). That misses.", "1/ε of rutile, titanates and BaZrO₃ under 50 K, in r²SCAN+rVV10, PBEsol and the LDA: 6 values are off by a mean 32%, 49% and 31%, or with signs −27%, −49% and −2.7% (mark 20%). That misses.", "1/ε between undoped oxides or their axes, in r²SCAN+rVV10, PBEsol and the LDA: 20 changes are off by 23%, 24% and 26% of their mean size (mark 50%); the sign is right in 20, 20 and 20 of 20 (mark 80%). That passes. Scored again afterwards, with each polar cell's own permittivity: 20 changes are off by 24%, 26% and 26% of their mean size; the sign is right in 20, 19 and 20 of 20.", "SrTiO₃'s permittivity between ±1 MV/cm at room temperature, from a fit that is probably extrapolated, and which of two directions in rutile a field lowers more, in r²SCAN+rVV10, PBEsol and the LDA: 1 value is off by 39%, 54% and 17%, or with signs 39%, 54% and 17% (mark 30%); the sign is right in 1, 1 and 1 of 1 (mark 100%). That misses.", "Undoped oxides' soft modes at room temperature, in r²SCAN+rVV10, PBEsol and the LDA: 11 values are off by a mean 17%, 27% and 15%, or with signs −14%, −27% and −9% (mark 15%). That misses.", "Undoped oxides' lattice constants at room temperature, in r²SCAN+rVV10, PBEsol and the LDA: 12 values are off by a mean 0.2%, 0.3% and 1.2%, or with signs −0.2%, −0.3% and −1.2% (mark 0.5%). That passes.", "Undoped oxides' optical permittivity, which for the first method is PBEsol's on its structure, in r²SCAN+rVV10, PBEsol and the LDA: 7 values are off by a mean 15%, 16% and 15%, or with signs 15%, 16% and 15% (mark 10%). That misses.", "Undoped oxides' gaps, mostly optical ones, in HSE06, the dielectric-dependent hybrid, r²SCAN+rVV10, PBEsol and the LDA: 18 values are off by a mean 8%, 6%, 29%, 42% and 40%, or with signs −2.6%, 3.0%, −29%, −42% and −40% (mark 10%); 11 changes are off by 38%, 20%, 38%, 48% and 43% of their mean size (mark 50%); the sign is right in 10, 11, 10, 9 and 10 of 11 (mark 80%). That passes.", "No superlattice has a check against measurements.", "Undoped rutile TiO₂ is much too soft here. Its permittivity in r²SCAN+rVV10 is about 270 along a and 440 along c, against a measured 90 and 167 at room temperature, and 115 and 251 at 4 K (Samara and Peercy). So it probably turns polar too readily with strain or dopants. In PBEsol even the stress-free crystal distorts, by its vibration at (½, ½, ¼), which the real one doesn't.", "A ferroelectric cell's permittivity is that of one frozen domain. So a dopant or strain that makes it more polar can lower it here, and yet raise it at room temperature, by bringing the Curie point nearer. No such permittivity has a check against measurements.", "A finer k-mesh moved a soft mode's force constant by up to 0.1 eV/Å² in rutile, anatase and SrTiO₃, which is about 3% of a permittivity of 100, and 30% of one of 1,000. Equivalent axes can differ by as much. Four cases were repeated whole on finer meshes, which moved their gaps by under 1%.", "In the first 63 repeats in Quantum ESPRESSO, with other potentials, PBEsol's 1/ε differed by a median 3%. Soft crystals differed more: KTaO₃'s permittivity was about 330 here and 2,500 there, and BaO's 109 and 75.", "The learned potential slightly favours polar forms. Of the first 135 cells that were searched again from another seed, two ended lower, by 1 and 4 meV per formula unit. "], "doubts": ["Some of these results are doubtful; see the notes after them."], "static_permittivity_normal_to_the_layers": {"r²SCAN+rVV10": 36.5, "PBEsol": 37.9, "LDA": 37.7}, "static_permittivity_along_a_b_c": {"r²SCAN+rVV10": [36.5, 41.7, 37.2], "PBEsol": [37.9, 42.3, 33.4], "LDA": [37.7, 42.6, 40.3]}, "mean_static_permittivity": {"r²SCAN+rVV10": 38.5, "PBEsol": 37.9, "LDA": 40.2}, "principal_static_permittivities": {"r²SCAN+rVV10": [34.6, 36.5, 44.3], "PBEsol": [32.1, 37.9, 43.6], "LDA": [36.8, 37.7, 46.1]}, "optical_permittivity_along_a_b_c": {"PBEsol on the r²SCAN+rVV10 structure": [5.62, 5.75, 6.11], "PBEsol": [5.57, 5.69, 5.98], "LDA": [5.68, 5.8, 6.19]}, "normal to the layers": {"static_permittivity's_numerical_range": {"r²SCAN+rVV10": [36.0, 36.9], "PBEsol": [37.3, 38.4], "LDA": [37.1, 38.2]}, "permittivity_between_fields_of_±1_MV_per_cm": {"r²SCAN+rVV10": 36.4, "PBEsol": 37.8, "LDA": 37.6}, "polarisation_gained_in_each_field_uC_per_cm2": {"r²SCAN+rVV10": [3.13, 3.13], "PBEsol": [3.26, 3.26], "LDA": [3.24, 3.24]}, "energy_stored_in_each_field_J_per_cm3": {"r²SCAN+rVV10": [1.57, 1.57], "PBEsol": [1.62, 1.62], "LDA": [1.62, 1.62]}}, "soft_mode_along_a_b_c_per_cm": {"r²SCAN+rVV10": [192, 189, 166], "PBEsol": [177, 180, 160], "LDA": [186, 183, 164]}, "its_share_of_the_ions'_permittivity": {"r²SCAN+rVV10": [0.44, 0.27, 0.11], "PBEsol": [0.21, 0.38, 0.12], "LDA": [0.46, 0.45, 0.1]}, "the_cell's_lowest_and_highest_optical_vibration_per_cm": {"PBEsol": [76, 813]}, "gap_eV": {"r²SCAN+rVV10": 2.74, "PBEsol": 2.4, "LDA": 2.34, "HSE06": 3.94, "dielectric-dependent hybrid": 3.95}, "dielectric-dependent_hybrid's_share_of_exact_exchange": 0.172, "space_group": {"r²SCAN+rVV10": "Pc, with a polar distortion", "PBEsol": "Pc, with a polar distortion", "LDA": "Pc, with a polar distortion"}, "a_b_c_A": {"r²SCAN+rVV10": [4.698, 4.692, 3.124], "PBEsol": [4.704, 4.7, 3.124], "LDA": [4.667, 4.661, 3.095]}, "angles_deg": {"r²SCAN+rVV10": [89.9, 90.0, 90.0], "PBEsol": [89.8, 90.0, 90.0], "LDA": [89.9, 90.0, 90.0]}, "volume_per_formula_unit_A3": {"r²SCAN+rVV10": 34.44, "PBEsol": 34.54, "LDA": 33.67}, "mean_polar_shift_of_Ti_along_a_b_c_A": {"r²SCAN+rVV10": [0.0, -0.007, 0.199], "PBEsol": [0.0, -0.008, 0.224], "LDA": [0.0, 0.001, 0.189]}, "polarisation_of_the_ions'_shifts_by_formal_charges_uC_per_cm2": {"r²SCAN+rVV10": 19.2, "PBEsol": 21.8, "LDA": 18.6}, "what_explains_them_in_r²SCAN+rVV10": {"by_element": {"Ti": {"mean_bond_A": 1.939, "shortest_bond_A": 1.853, "coordination": 5.2, "largest_shift_A": 0.21, "mean_PBEsol_born_charge_along_a_b_c_e": [5.11, 5.87, 6.2]}, "Hf": {"mean_bond_A": 2.07, "shortest_bond_A": 2.059, "coordination": 6.0, "largest_shift_A": 0.08, "mean_PBEsol_born_charge_along_a_b_c_e": [6.25, 5.63, 6.22]}, "O": {"largest_shift_A": 0.13, "mean_PBEsol_born_charge_along_a_b_c_e": [-2.84, -2.88, -3.11]}}, "framework's_bonds": {"ideal": 48, "lost": 0, "new": 0}, "valence_edge": {"over_the_mean_potential_at_the_oxygen_cores_eV": 122.48, "elements'_shares": {"O": 0.99}}, "conduction_edge": {"over_the_mean_potential_at_the_oxygen_cores_eV": 125.22, "elements'_shares": {"Ti": 0.91, "O": 0.06}}}, "changes": {"from": "rutile TiO₂, stress-free", "1000 over the mean static permittivity": {"r²SCAN+rVV10": 22.9, "PBEsol": 24.3, "LDA": 20.8, "methods_agree_on_the_sign": "yes"}, "the gap, in eV": {"r²SCAN+rVV10": 0.53, "PBEsol": 0.53, "LDA": 0.5, "HSE06": 0.54, "dielectric-dependent hybrid": 0.95, "methods_agree_on_the_sign": "yes"}}, "second_code": {"method": "PBEsol in Quantum ESPRESSO 7.5, with PseudoDojo's norm-conserving potentials at 100 Ry, on VASP's PBEsol structure and k-points. It has its own optical permittivity, Born charges and forces, with the ions free only along VASP's responses to fields. A negative inverse means that this structure is unstable there.", "1000_over_each_principal_static_permittivity": {"VASP": [22.9, 26.4, 31.2], "Quantum ESPRESSO": [22.5, 25.1, 30.0]}, "mean_optical_permittivity": {"VASP": 5.74, "Quantum ESPRESSO": 5.66}, "its_pressure_less_VASP's_GPa": -1.9}, "r²SCAN+rVV10_structure": {"cell_A": [[0.0, 4.692, 0.005], [0.0, 0.006, 6.249], [9.396, 0.0, 0.0]], "fractional_positions": {"Ti": "0.9979 0.0264 0.0074; 0.4979 0.2764 0.2426; 0.9979 0.5264 0.0074; 0.4979 0.7764 0.2426", "Hf": "0.0048 0.9956 0.4923; 0.5048 0.2456 0.7577; 0.0048 0.4956 0.4923; 0.5048 0.7456 0.7577", "O": "0.2991 0.9934 0.1481; 0.6845 0.9947 0.3378; 0.7991 0.2434 0.1019; 0.2089 0.2446 0.3908; 0.2991 0.4934 0.1481; 0.6845 0.4947 0.3378; 0.7991 0.7434 0.1019; 0.2089 0.7446 0.3908; 0.3049 0.9953 0.6551; 0.7089 0.9946 0.8592; 0.8049 0.2453 0.5949; 0.1845 0.2447 0.9122; 0.3049 0.4953 0.6551; 0.7089 0.4946 0.8592; 0.8049 0.7453 0.5949; 0.1845 0.7447 0.9122"}}, "notes_on_the_results": {"doubts": ["In r²SCAN+rVV10, PBEsol and the LDA the cell is polar, so its permittivity may be a frozen ferroelectric's, and far from that at room temperature."]}, "run_times": ["a search with the learned potential PET-MAD (24 atoms): 86 s on 16 vCPUs (AMD EPYC).", "PBEsol permittivity and Born charges by perturbation theory in Quantum ESPRESSO (24 atoms): 1,500 s on 16 vCPUs (Intel Xeon).", "PBEsol forces on displaced atoms in Quantum ESPRESSO, 3 runs (24 atoms): 258 to 326 s each on 16 vCPUs (AMD EPYC, Intel Xeon)."]}